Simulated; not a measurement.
{"formula": "TlRhBr6", "space_group": "C2/m", "property": "electric field gradients and quadrupole couplings", "method": {"name": "r²SCAN+rVV10", "program": "dft", "known_error": "In our tests on 74 crystals, 83 quadrupole couplings of various elements lay typically 10% from the measured ones, and within 25% four times in five, though small ones can be far off."}, "notes": ["The gradients are for atoms at rest. Vzz is the tensor's principal value of largest size. A coupling is the size of eQVzz/h, for the isotope's tabulated quadrupole moment Q (Stone, IAEA, INDC(NDS)-0833, 2021). A site's number counts its element's sites in the structure's order.", "Spin–orbit coupling is left out, which can move the gradients at and beside Tl. In our tests it moved some heavy elements' by next to nothing, and Bi's in Bi₂Se₃ by over half.", "We haven't compared a gradient at Tl with measurement, so the known error doesn't cover it.", "The remaining notes are on the crystal's structure and ground state.", "In our tests on compounds of Rh, Ir, Pd, Pt or Au with oxygen or a halogen, the gap in r²SCAN+rVV10 was typically 30 to 50% narrower than HSE06's, which may itself be too wide."], "caution": "The crystal's structure or ground state is in some doubt; see the notes after the results.", "structure": {"cell": {"a": 8.039, "b": 10.219, "c": 6.887, "beta": 110.58}, "sites": [["Tl", "2a", 0, 0, 0], ["Rh", "2c", 0, 0, 0.5], ["Br", "4i", 0.2664, 0, 0.3961], ["Br", "8j", 0.1298, 0.1697, 0.7703]], "relaxed_in": "r²SCAN+rVV10", "starting_structure": "a calculated one from the Alexandria database"}, "values": {"sites": {"Tl": {"Vzz_1e21_V_per_m2": -10.1, "asymmetry": 0.34}, "Rh": {"Vzz_1e21_V_per_m2": 5.08, "asymmetry": 0.23}, "Br1": {"Vzz_1e21_V_per_m2": -38.7, "asymmetry": 0.54, "Vzz_axis": "along b", "isotope": "79Br", "quadrupole_coupling_size_MHz": 289, "highest_NQR_line_MHz": 151}, "Br2": {"Vzz_1e21_V_per_m2": -39.7, "asymmetry": 0.47, "Vzz_axis": "at 90° to its shortest bond (to Rh)", "isotope": "79Br", "quadrupole_coupling_size_MHz": 296, "highest_NQR_line_MHz": 153}}}, "ground_state": {"method": "r²SCAN+rVV10", "program": "dft", "energy_above_hull_meV_per_atom": 68, "magnetic_order": "none"}, "notes_on_the_results": {"notes": ["By Löwdin's projections, Br1's p orbital along the axis of Vzz holds 1.96 electrons, and the two across it 1.63 each on average; Br2's p orbital along the axis of Vzz holds 1.97 electrons, and the two across it 1.62 each on average. These counts move charge from anions to cations, so they compare only between sites with like neighbours, and to about 0.03 electron. In our tests such counts followed large changes of a gradient, but not always those of about 10%.", "The remaining notes are on the crystal's structure and ground state.", "Started from a learned potential's guess instead, DFT relaxes the crystal into another form, with space group C2/m and 30.61 Å³ per atom, which is 18 meV per atom lower, and which the energy above the hull doesn't count."]}, "run_times": {"this_property": ["r²SCAN+rVV10 single point with electric field gradients (8 atoms, 144 k-points): 31 s on 4 vCPUs (Intel Xeon).", "r²SCAN+rVV10 single point (8 atoms, 144 k-points): 39 s on 4 vCPUs (Intel Xeon).", "Together these used 4.7 vCPU-minutes."]}}